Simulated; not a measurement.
{"molecule": "Ir(O2CH)", "what": "The cross section and rate for the ionisation of (formato)iridium by electrons, with its polarisability, in the gas", "formula": "CHIrO2", "ligands": {"O2CH": "formato"}, "about": "Each species is calculated as one molecule in vacuum, in its lowest form found. Molecules are chosen to fill series, and some have never been made.", "series": ["The ions of M(O2CH), in the gas", "The ions of IrX, in the gas", "The ions of Ir(O2CH)ₙ, in the gas"], "method": {"structure": "The lowest form found of the neutral, a triplet, from starts that the learned potential OrbMol-v2 proposed. It was relaxed in ωB97X-D3(BJ), in PySCF.", "cross_section": "The binary-encounter-Bethe (BEB) model of Kim and Rudd (Phys. Rev. A 50, 3954), a formula with no fitted constant, on the binding and kinetic energies of Hartree–Fock orbitals from PySCF 2.15.1. Those are in def2-TZVP. The level with the largest share (92%) of the orbital that ωB97X-D3(BJ)'s ion lacks is moved to ωB97M-V's vertical ionisation energy, as is any that lies above that, and the others keep Hartree–Fock's energies, which are often too deep. The rates depend strongly on those levels, so they're rougher than the peak. It's the total over all the ions that a collision gives, but leaves out excitation followed by autoionisation. Orbitals of like energies are listed together. Atoms beyond Ne have that basis uncontracted, and SBKJC core potentials, after Huo and Kim (Chem. Phys. Lett. 319, 576). Ionisation from those cores is left out.", "on_G₀W₀'s_levels": "The same sum, on ωB97X-D3(BJ)'s orbitals in that basis, with their binding energies from PySCF's G₀W₀ (density-fitted, by analytic continuation), and with no level moved. Each estimates a band of the photoelectron spectrum, without spin–orbit coupling, though beyond about 20 eV a real band often breaks up into satellites. Levels that DFT puts deeper than 40 eV only keep DFT's energies, and are marked so. A level's make-up is Löwdin's, in the free atoms' orbitals. Each spin has levels of its own, which only roughly stand for the ion's multiplets.", "dipole_and_polarisability": "ωB97M-V without its VV10 term, in PySCF, with all electrons in x2c-TZVPPall and diffuse functions. The polarisability is the electronic part alone, from the dipole in small static fields."}, "checks_against_measurements": ["On 1 measured peak cross section of a transition metal's compound, BEB on Hartree–Fock's levels is off by 0.30 Å² (2.0%), but that is too few to judge. BEB on G₀W₀'s levels is off by 9.7%.", "The rates, and the cross sections away from the peak, aren't checked.", "On 23 measured first photoelectron bands of transition metals' compounds (mostly closed shells), G₀W₀ is off by a mean of 0.25 eV (2.6%) and at most 0.7 eV, which passes the limit of 5% that was set beforehand. Their deeper levels aren't checked.", "On 16 measured polarisabilities (of hydrides, halides, three metallocenes and OsO4), ωB97M-V is off by a mean of 0.31 Å³ (3.6%), which passes the limit of 6% that was set beforehand, as do its trends. It had no case like this one, so this counts as unchecked."], "doubts": ["Some of these results are doubtful; see the notes after them."], "vertical_ionisation_energy_eV": {"ωB97M-V": 8.66, "PBE0-D3(BJ)": 8.57, "r²SCAN-D4": 8.58, "B2GP-PLYP-D3(BJ)": 8.67, "CCSD(T)": 8.66}, "Hartree–Fock_orbitals_[binding_eV,kinetic_eV,electrons]": [[9.1, 50.0, 1, "moved to the ionisation energy"], [9.7, 57.7, 2], [10.2, 59.3, 1], [10.7, 61.3, 2], [11.4, 60.3, 1], [12.0, 62.0, 1], [12.4, 59.7, 1], [12.7, 61.6, 1], [13.0, 58.0, 1], [13.6, 55.4, 2], [14.1, 63.8, 1], [16.7, 46.4, 2], [17.9, 60.9, 2], [19.1, 55.5, 2], [22.4, 48.6, 2], [35.8, 77.5, 2], [39.1, 68.2, 2], [63.8, 60.4, 3], [67.5, 59.8, 3], [111.6, 45.8, 1], [114.3, 45.2, 1], [309.4, 436.1, 2], [559.2, 794.5, 4]], "BEB_cross_section_Å²": {"10 eV": 0.123, "12 eV": 0.653, "15 eV": 1.9, "20 eV": 4.05, "30 eV": 7.24, "50 eV": 9.99, "70 eV": 10.8, "100 eV": 10.8, "200 eV": 9.01, "500 eV": 5.54, "1000 eV": 3.42}, "its_peak": {"eV": 84, "Å²": 10.9}, "BEB_rate_coefficient_for_Maxwellian_electrons_m³_per_s": {"kT = 2 eV": {"value": 3.4e-16, "with_the_methods'_highest_and_lowest_ionisation_energies": [3.4e-16, 3.5e-16]}, "kT = 3 eV": {"value": 2.5e-15, "with_the_methods'_highest_and_lowest_ionisation_energies": [2.5e-15, 2.6e-15]}, "kT = 5 eV": {"value": 1.5e-14, "with_the_methods'_highest_and_lowest_ionisation_energies": [1.5e-14, 1.5e-14]}, "kT = 10 eV": {"value": 7.5e-14, "with_the_methods'_highest_and_lowest_ionisation_energies": [7.5e-14, 7.5e-14]}}, "on_G₀W₀'s_levels": {"G₀W₀_levels_[binding_eV,kinetic_eV,electrons,make-up]": [[8.2, 47.0, 1, "76% Ir 5d, 22% Ir 6s"], [8.4, 58.2, 1, "93% Ir 5d"], [8.7, 58.8, 1, "53% Ir 5d, 28% O 2p"], [8.9, 58.6, 1, "97% Ir 5d"], [9.2, 57.9, 2, "85% Ir 5d"], [9.8, 59.1, 1, "96% Ir 5d"], [10.2, 61.7, 1, "85% Ir 5d"], [11.5, 63.4, 2, "90% O 2p"], [11.9, 61.0, 1, "78% O 2p, 21% Ir 5d"], [12.4, 58.6, 2, "66% O 2p"], [12.7, 59.4, 1, "65% O 2p"], [15.4, 46.4, 2, "60% O 2p, 34% C 2p"], [16.3, 62.7, 2, "70% O 2p"], [17.1, 58.4, 2, "57% O 2p"], [20.3, 47.4, 2, "24% C 2p, 22% O 2p"], [30.6, 79.2, 2, "68% O 2s, 27% C 2p"], [33.6, 68.8, 2, "55% O 2s, 24% C 2s"], [58.1, 60.8, 3, "100% Ir 5p", "DFT's"], [59.7, 60.5, 3, "100% Ir 5p", "DFT's"], [102.1, 46.7, 2, "100% Ir 5s", "DFT's"], [283.1, 435.5, 2, "99% C 1s", "DFT's"], [523.4, 793.8, 4, "100% O 1s", "DFT's"]], "BEB_cross_section_Å²": {"10 eV": 0.489, "12 eV": 1.45, "15 eV": 3.17, "20 eV": 5.81, "30 eV": 9.38, "50 eV": 12.3, "70 eV": 13.0, "100 eV": 12.8, "200 eV": 10.5, "500 eV": 6.38, "1000 eV": 3.92}, "its_peak": {"eV": 78, "Å²": 13.1}, "BEB_rate_coefficient_for_Maxwellian_electrons_m³_per_s": {"kT = 2 eV": 7.1e-16, "kT = 3 eV": 4.5e-15, "kT = 5 eV": 2.3e-14, "kT = 10 eV": 1e-13}, "agreement": "Its first level, at 8.19 eV, is 5% below ωB97M-V's vertical ionisation energy without its spin–orbit shift. Its peak is 20% above that on Hartree–Fock's levels, and its rate at kT = 3 eV is 76% above theirs."}, "in_ωB97M-V": {"dipole_moment_D": 1.31, "mean_polarisability_Å³": 8.35}, "atoms_in_ωB97X-D3(BJ)_Å": "Ir 0.000 0.000 0.000; O 1.607 0.756 -1.055; C 0.891 1.416 -1.875; O -0.354 1.392 -1.782; H 1.396 1.995 -2.657", "notes_on_the_results": {"doubts": ["The singlet of Ir(O2CH) lies too close to its triplet to be sure of its spin."]}, "run_times": ["ωB97X-D3(BJ) relaxations of a neutral species, with its vibrations, and its single points in four functionals and with spin–orbit coupling, and its ions at that structure, its Hartree–Fock orbitals and its dipole in small fields, in PySCF (5 atoms): 1,713 s on 4 vCPUs (AMD EPYC).", "ωB97X-D3(BJ) single points of a neutral and its cation, with the neutral's Hartree–Fock orbitals and G0W0 levels, in PySCF (5 atoms): 35 s on 4 vCPUs (AMD EPYC)."]}